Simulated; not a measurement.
{"formula": "Ta2Pt3Se8", "space_group": "Pbam", "property": "point defect", "of": {"defect": "interstitial H"}, "method": {"name": "HSE06 supercell at one k-point, with the atoms held where r²SCAN left them after a search in PBEsol, and corrected for its size", "program": "VASP 6.6.1, with our DFT code for the band gap and the permittivities, our DFT code for the step to the valence-band top, and pydefect 0.10.1 for the correction", "known_error": "Hydrogen's levels were 0.09 eV from measured ones on average in eight semiconductors. Any check of this hybrid's levels against measurement, here or in the notes, used r²SCAN's step from the supercell's highest filled level to the valence-band top. None was repeated with the hybrid's own step, which is used here. That step is calculated in our DFT code, and is taken to be the same in VASP."}, "notes": ["Charges from +1 to −1 were calculated, in a supercell of 78 atoms whose images lie 10.8 Å apart. There, at one mean-value k-point, away from Γ, VASP relaxed eleven defect structures with PBEsol, and then, with r²SCAN, the best at each charge that the defect held. A relaxation stops, often at its first step in the second functional, once it is predicted to gain under 4 meV more in the first or 8 meV in the second, and that gain is counted. One that runs out of steps may have up to 50 meV left. The size correction (after Kumagai and Oba) uses a static permittivity of 11.7 to 18.6 by axis.", "Only its likeliest places were calculated, so a lower one may have been missed. Only the nearest neighbours are listed, so longer bonds may be left out."], "caution": "Some of these results are doubtful; see the notes after them.", "values": {"host_band_gap_eV": 1.17, "stable_charges": [1, 0], "transition_levels": [{"charges": "+1/0", "above_valence_band_eV": null, "below_conduction_band_eV": null}]}, "structure": {"cell": {"a": 11.07, "b": 15.297, "c": 3.587}, "sites": [["Pt", "2a", 0, 0, 0], ["Pt", "4g", 0.1441, 0.2778, 0], ["Ta", "4h", 0.2006, 0.8749, 0.5], ["Se", "4g", 0.0308, 0.8418, 0], ["Se", "4g", 0.2216, 0.9996, 0], ["Se", "4h", 0.0667, 0.3747, 0.5], ["Se", "4h", 0.2347, 0.7085, 0.5]], "relaxed_in": "r²SCAN", "starting_structure": "a calculated one from the Materials Project"}, "ground_state": {"method": "r²SCAN", "program": "our DFT code", "energy_above_hull_meV_per_atom": 0, "magnetic_order": "none"}, "notes_on_the_results": {"notes": ["VASP then ran HSE06 on three of the defect's structures and on the perfect cell, with the atoms held. Those are the states that were stable in r²SCAN or might become so, and the hybrid hasn't tested any other charge. The valence-band top is the perfect cell's highest level, moved by HSE06's own step from its k-point to the true top, and the gap of 1.2 eV is HSE06's by our DFT code. These values leave out spin–orbit coupling, which narrows the ground state's gap by 0.05 eV. The step from the perfect cell's highest filled level to the valence-band top is 0.12 eV, by two HSE06 runs in our DFT code on r²SCAN's structures: the perfect supercell at its one k-point, and the crystal's own cell on a k-mesh. Having only one k-point shifts that level, usually downwards through the exact exchange, and counting the step from it cancels that error.", "A carrier is widely spread in the hybrid. In so small a cell its exchange with itself and the size correction then make its level too deep, so that isn't settled.", "As the Fermi level rises through the gap, the defect's charge goes from +1 to 0. (+1/0) isn't settled, and came out 1.04 eV above the valence-band top and 0.13 eV below the conduction-band bottom. No negative state was found to be stable in the gap (though the crossing (0/−1) lies only 0.16 eV inside the conduction band).", "Counting from the valence-band top, the study from r²SCAN's energies, in the same gap, has (+1/0) shallow, about 0.042 eV from the conduction-band bottom by a hydrogen-like model.", "At a charge of +1, it has 2 Pt at 1.75 Å. At a charge of 0, with one unpaired electron, it has 2 Pt at 1.76 Å.", "At a charge of 0 a carrier has a wide orbital, which in so small a cell gains up to 0.07 eV too much by exchange with itself, so it may be bound that much less.", "The remaining notes are on the crystal's structure and ground state.", "At its size, the gap in r²SCAN is typically 20 to 40% too narrow, by our tests, and can be under half the real one."]}, "run_times": {"this_property": ["Our DFT code, r²SCAN single point (26 atoms, 20 k-points): 24 s on 4 vCPUs (AMD EPYC).", "Our DFT code, HSE06 single point with band energies (26 atoms, 24 k-points, bands at 2 k-points): 5.2 min on 32 vCPUs (AMD EPYC).", "Our DFT code, HSE06 single point (26 atoms, 24 k-points): 4.2 min on 32 vCPUs (AMD EPYC).", "Our DFT code, r²SCAN single point with band energies (26 atoms, 32 k-points, bands at 4 k-points): 42 s on 4 vCPUs (AMD EPYC).", "Our DFT code, r²SCAN DFPT Γ-point phonons, permittivity and Born charges with their ground state (26 atoms, 40 k-points, further k-points of its own for the field's response): 15 s on one H100 GPU.", "pydefect, finite-size charge corrections, 14 runs: 2 s each on 4 vCPUs (Intel Xeon), summing to 28 s.", "Our DFT code, HSE06 single point of the perfect supercell for the step to the valence-band top (78 atoms, 1 k-point): 1.7 min on 16 vCPUs (Intel Xeon).", "Our DFT code, HSE06 single point with band edges for the step to the valence-band top (26 atoms, 42 k-points): 2.8 min on 16 vCPUs (Intel Xeon).", "Its runs, timed or not, include those on the perfect crystal, and the semilocal search for the defect's structures."]}}